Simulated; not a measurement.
{"series": "A film of a wurtzite-type crystal (0001), 16 cation planes thick, at the polar bulk's lattice, between Pt(111) electrodes", "what_changes": "the film", "about": "These values are gathered from the members' own records, and the series may have further members that aren't given here. A pair of members is compared in the methods that have both. The methods disagree on it if two put it in opposite orders, each by more than any stated margin, and it's otherwise too close to tell if one is within that margin. Signs are counted likewise. A percentage is null where the mean size is within the margin. Agreement between methods doesn't show that they're right.", "quantities": [{"quantity": "the electron barrier at the top electrode, with the polarisation pointing towards it, with HSE06's band edges, in eV", "methods_and_checks": ["Each is a shorted, periodic stack at 0 K, relaxed in r²SCAN+rVV10 in VASP from one domain, with interfaces that the learned potential PET-MAD proposed. The other methods are single points on that structure. The electrodes are strained onto the film, by amounts and in cells that can differ between members. An alloy is one ordered arrangement. A stack with an electrode of pure Fe, Co or Ni has collinear spin, and any other has no spin, even if it's magnetic. A barrier is the distance from the Fermi level to the film's band edge, extrapolated to its outermost cations along the straight line of the electrostatic potential at its middle's atoms, whose slope is the field. In a polar (001) fluorite that line is fitted with a tail from each face, which falls to 31% a plane, so its field is the one that the middle would have without the faces' distortions. The values with HSE06's edges are r²SCAN+rVV10's, moved by HSE06's shift of the edge in the film's bulk, so for one bulk their changes are r²SCAN+rVV10's own. These ideal interfaces miss our marks against measured ones, which are rough, oxidised and full of defects. Our 52 barriers with HSE06's edges are a mean of 0.6 eV (28%) off, counting three that we couldn't calculate as wholly wrong, and their changes between electrodes 0.47 eV (94%), with 71% of signs right. In GaN the Fermi level always came out too near the valence band, by up to 1.2 eV. In our own tests, HSE06 in the whole stack differed from its edges alone by a mean of 0.15 eV, and by up to 0.7 (25%). An electrode twice as thick moved two stacks' barriers by up to 0.07 eV (3%), and Quantum ESPRESSO matched VASP's PBEsol barriers to a mean of 0.01 eV (under 1%). Faces of nearly the same energy can have very different barriers, and the search can miss a lower one. Between HfO₂, Hf₀.₅Zr₀.₅O₂ and ZrO₂ on one electrode, beyond the usual shift between those films, 30% of the barriers differed by over 0.25 eV (14% of their mean), and the worst by 2.5 eV, which can reverse the change on switching. So such a difference may come from the face that was found, and not from the film or electrode."], "members": [{"member": "AlN", "note": "Its cell has 25 Å², with an electrode strained by up to 3%. It has doubts on a distorted electrode.", "HSE06's edges on r²SCAN+rVV10's line-up": 3.58}, {"member": "Al₀.₆₇Sc₀.₃₃N", "note": "Its cell has 28 Å², with an electrode strained by up to 2%.", "HSE06's edges on r²SCAN+rVV10's line-up": 2.53}]}, {"quantity": "the electron barrier at the top electrode, with the polarisation pointing towards it, in eV", "methods_and_checks": ["Each is a shorted, periodic stack at 0 K, relaxed in r²SCAN+rVV10 in VASP from one domain, with interfaces that the learned potential PET-MAD proposed. The other methods are single points on that structure. The electrodes are strained onto the film, by amounts and in cells that can differ between members. An alloy is one ordered arrangement. A stack with an electrode of pure Fe, Co or Ni has collinear spin, and any other has no spin, even if it's magnetic. A barrier is the distance from the Fermi level to the film's band edge, extrapolated to its outermost cations along the straight line of the electrostatic potential at its middle's atoms, whose slope is the field. In a polar (001) fluorite that line is fitted with a tail from each face, which falls to 31% a plane, so its field is the one that the middle would have without the faces' distortions. These ideal interfaces miss our marks against measured ones, which are rough, oxidised and full of defects. Our 52 barriers with HSE06's edges are a mean of 0.6 eV (28%) off, counting three that we couldn't calculate as wholly wrong, and their changes between electrodes 0.47 eV (94%), with 71% of signs right. In GaN the Fermi level always came out too near the valence band, by up to 1.2 eV. In our own tests, HSE06 in the whole stack differed from its edges alone by a mean of 0.15 eV, and by up to 0.7 (25%). An electrode twice as thick moved two stacks' barriers by up to 0.07 eV (3%), and Quantum ESPRESSO matched VASP's PBEsol barriers to a mean of 0.01 eV (under 1%). Faces of nearly the same energy can have very different barriers, and the search can miss a lower one. Between HfO₂, Hf₀.₅Zr₀.₅O₂ and ZrO₂ on one electrode, beyond the usual shift between those films, 30% of the barriers differed by over 0.25 eV (14% of their mean), and the worst by 2.5 eV, which can reverse the change on switching. So such a difference may come from the face that was found, and not from the film or electrode."], "members": [{"member": "AlN", "note": "Its cell has 25 Å², with an electrode strained by up to 3%. It has doubts on a distorted electrode.", "r²SCAN+rVV10": 3.48, "PBEsol": 2.96, "LDA": 3.04, "RPBE": 3.03, "TASK": 4.4}, {"member": "Al₀.₆₇Sc₀.₃₃N", "note": "Its cell has 28 Å², with an electrode strained by up to 2%.", "r²SCAN+rVV10": 2.19, "PBEsol": 1.85, "LDA": 1.8, "RPBE": 1.96, "TASK": 2.7}], "agreement": {"margin": 0.05, "all methods": {"on_each_member's_sign": {"agree": 2, "disagree": 0}, "on_each_pair's_order": {"agree": 1, "disagree": 0}}, "PBEsol against r²SCAN+rVV10": {"on_each_member's_sign": {"agree": 2, "disagree": 0}, "on_each_pair's_order": {"agree": 1, "disagree": 0}, "mean_difference": -0.43, "mean_absolute_difference_as_percent_of_the_mean_size": 15.2, "mean_absolute_difference_in_changes_between_members_as_percent_of_their_mean_size": 14.0}, "LDA against r²SCAN+rVV10": {"on_each_member's_sign": {"agree": 2, "disagree": 0}, "on_each_pair's_order": {"agree": 1, "disagree": 0}, "mean_difference": -0.415, "mean_absolute_difference_as_percent_of_the_mean_size": 14.6, "mean_absolute_difference_in_changes_between_members_as_percent_of_their_mean_size": 3.9}, "RPBE against r²SCAN+rVV10": {"on_each_member's_sign": {"agree": 2, "disagree": 0}, "on_each_pair's_order": {"agree": 1, "disagree": 0}, "mean_difference": -0.34, "mean_absolute_difference_as_percent_of_the_mean_size": 12.0, "mean_absolute_difference_in_changes_between_members_as_percent_of_their_mean_size": 17.1}, "TASK against r²SCAN+rVV10": {"on_each_member's_sign": {"agree": 2, "disagree": 0}, "on_each_pair's_order": {"agree": 1, "disagree": 0}, "mean_difference": 0.715, "mean_absolute_difference_as_percent_of_the_mean_size": 25.2, "mean_absolute_difference_in_changes_between_members_as_percent_of_their_mean_size": 31.8}}}, {"quantity": "the electron barrier at the top electrode, with the polarisation pointing away from it, with HSE06's band edges, in eV", "methods_and_checks": ["Each is a shorted, periodic stack at 0 K, relaxed in r²SCAN+rVV10 in VASP from one domain, with interfaces that the learned potential PET-MAD proposed. The other methods are single points on that structure. The electrodes are strained onto the film, by amounts and in cells that can differ between members. An alloy is one ordered arrangement. A stack with an electrode of pure Fe, Co or Ni has collinear spin, and any other has no spin, even if it's magnetic. A barrier is the distance from the Fermi level to the film's band edge, extrapolated to its outermost cations along the straight line of the electrostatic potential at its middle's atoms, whose slope is the field. In a polar (001) fluorite that line is fitted with a tail from each face, which falls to 31% a plane, so its field is the one that the middle would have without the faces' distortions. The values with HSE06's edges are r²SCAN+rVV10's, moved by HSE06's shift of the edge in the film's bulk, so for one bulk their changes are r²SCAN+rVV10's own. These ideal interfaces miss our marks against measured ones, which are rough, oxidised and full of defects. Our 52 barriers with HSE06's edges are a mean of 0.6 eV (28%) off, counting three that we couldn't calculate as wholly wrong, and their changes between electrodes 0.47 eV (94%), with 71% of signs right. In GaN the Fermi level always came out too near the valence band, by up to 1.2 eV. In our own tests, HSE06 in the whole stack differed from its edges alone by a mean of 0.15 eV, and by up to 0.7 (25%). An electrode twice as thick moved two stacks' barriers by up to 0.07 eV (3%), and Quantum ESPRESSO matched VASP's PBEsol barriers to a mean of 0.01 eV (under 1%). Faces of nearly the same energy can have very different barriers, and the search can miss a lower one. Between HfO₂, Hf₀.₅Zr₀.₅O₂ and ZrO₂ on one electrode, beyond the usual shift between those films, 30% of the barriers differed by over 0.25 eV (14% of their mean), and the worst by 2.5 eV, which can reverse the change on switching. So such a difference may come from the face that was found, and not from the film or electrode."], "members": [{"member": "AlN", "note": "Its cell has 25 Å², with an electrode strained by up to 3%. It has doubts on a distorted electrode.", "HSE06's edges on r²SCAN+rVV10's line-up": 3.58}, {"member": "Al₀.₆₇Sc₀.₃₃N", "note": "Its cell has 28 Å², with an electrode strained by up to 2%.", "HSE06's edges on r²SCAN+rVV10's line-up": 2.2}]}, {"quantity": "the electron barrier at the top electrode, with the polarisation pointing away from it, in eV", "methods_and_checks": ["Each is a shorted, periodic stack at 0 K, relaxed in r²SCAN+rVV10 in VASP from one domain, with interfaces that the learned potential PET-MAD proposed. The other methods are single points on that structure. The electrodes are strained onto the film, by amounts and in cells that can differ between members. An alloy is one ordered arrangement. A stack with an electrode of pure Fe, Co or Ni has collinear spin, and any other has no spin, even if it's magnetic. A barrier is the distance from the Fermi level to the film's band edge, extrapolated to its outermost cations along the straight line of the electrostatic potential at its middle's atoms, whose slope is the field. In a polar (001) fluorite that line is fitted with a tail from each face, which falls to 31% a plane, so its field is the one that the middle would have without the faces' distortions. These ideal interfaces miss our marks against measured ones, which are rough, oxidised and full of defects. Our 52 barriers with HSE06's edges are a mean of 0.6 eV (28%) off, counting three that we couldn't calculate as wholly wrong, and their changes between electrodes 0.47 eV (94%), with 71% of signs right. In GaN the Fermi level always came out too near the valence band, by up to 1.2 eV. In our own tests, HSE06 in the whole stack differed from its edges alone by a mean of 0.15 eV, and by up to 0.7 (25%). An electrode twice as thick moved two stacks' barriers by up to 0.07 eV (3%), and Quantum ESPRESSO matched VASP's PBEsol barriers to a mean of 0.01 eV (under 1%). Faces of nearly the same energy can have very different barriers, and the search can miss a lower one. Between HfO₂, Hf₀.₅Zr₀.₅O₂ and ZrO₂ on one electrode, beyond the usual shift between those films, 30% of the barriers differed by over 0.25 eV (14% of their mean), and the worst by 2.5 eV, which can reverse the change on switching. So such a difference may come from the face that was found, and not from the film or electrode."], "members": [{"member": "AlN", "note": "Its cell has 25 Å², with an electrode strained by up to 3%. It has doubts on a distorted electrode.", "r²SCAN+rVV10": 3.49, "PBEsol": 2.98, "LDA": 3.09, "RPBE": 3.04, "TASK": 4.39}, {"member": "Al₀.₆₇Sc₀.₃₃N", "note": "Its cell has 28 Å², with an electrode strained by up to 2%.", "r²SCAN+rVV10": 1.86, "PBEsol": 1.54, "LDA": 1.51, "RPBE": 1.65, "TASK": 2.35}], "agreement": {"margin": 0.05, "all methods": {"on_each_member's_sign": {"agree": 2, "disagree": 0}, "on_each_pair's_order": {"agree": 1, "disagree": 0}}, "PBEsol against r²SCAN+rVV10": {"on_each_member's_sign": {"agree": 2, "disagree": 0}, "on_each_pair's_order": {"agree": 1, "disagree": 0}, "mean_difference": -0.415, "mean_absolute_difference_as_percent_of_the_mean_size": 15.5, "mean_absolute_difference_in_changes_between_members_as_percent_of_their_mean_size": 11.7}, "LDA against r²SCAN+rVV10": {"on_each_member's_sign": {"agree": 2, "disagree": 0}, "on_each_pair's_order": {"agree": 1, "disagree": 0}, "mean_difference": -0.375, "mean_absolute_difference_as_percent_of_the_mean_size": 14.0, "mean_absolute_difference_in_changes_between_members_as_percent_of_their_mean_size": 3.1}, "RPBE against r²SCAN+rVV10": {"on_each_member's_sign": {"agree": 2, "disagree": 0}, "on_each_pair's_order": {"agree": 1, "disagree": 0}, "mean_difference": -0.33, "mean_absolute_difference_as_percent_of_the_mean_size": 12.3, "mean_absolute_difference_in_changes_between_members_as_percent_of_their_mean_size": 14.7}, "TASK against r²SCAN+rVV10": {"on_each_member's_sign": {"agree": 2, "disagree": 0}, "on_each_pair's_order": {"agree": 1, "disagree": 0}, "mean_difference": 0.695, "mean_absolute_difference_as_percent_of_the_mean_size": 26.0, "mean_absolute_difference_in_changes_between_members_as_percent_of_their_mean_size": 25.2}}}, {"quantity": "the upward polarisation in the film's middle, as a share of the bulk's at the same strain, after relaxing from the upward state", "methods_and_checks": ["Each is a shorted, periodic stack at 0 K, relaxed in r²SCAN+rVV10 in VASP from one domain, with interfaces that the learned potential PET-MAD proposed. The other methods are single points on that structure. The electrodes are strained onto the film, by amounts and in cells that can differ between members. An alloy is one ordered arrangement. A stack with an electrode of pure Fe, Co or Ni has collinear spin, and any other has no spin, even if it's magnetic. The barriers' changes on switching also miss our mark. Eight are a mean of 0.7 eV (130%) from measured ones, which is worse than guessing no change. SrRuO₃'s screening length on BaTiO₃ is 2.1 and 3.4 times two measured ones. An electrode twice as thick moved two stacks' changes by 0.05 eV (14 and 10%). Faces of nearly the same energy can have very different barriers, and the search can miss a lower one. Between HfO₂, Hf₀.₅Zr₀.₅O₂ and ZrO₂ on one electrode, beyond the usual shift between those films, 30% of the barriers differed by over 0.25 eV (14% of their mean), and the worst by 2.5 eV, which can reverse the change on switching. So such a difference may come from the face that was found, and not from the film or electrode."], "members": [{"member": "AlN", "note": "Its cell has 25 Å², with an electrode strained by up to 3%. It has doubts on a distorted electrode.", "r²SCAN+rVV10": 1.0}, {"member": "Al₀.₆₇Sc₀.₃₃N", "note": "Its cell has 28 Å², with an electrode strained by up to 2%.", "r²SCAN+rVV10": 1.01}]}, {"quantity": "the top electrode's electron barrier with the polarisation pointing away from it, less that with it pointing towards it, in eV", "methods_and_checks": ["Each is a shorted, periodic stack at 0 K, relaxed in r²SCAN+rVV10 in VASP from one domain, with interfaces that the learned potential PET-MAD proposed. The other methods are single points on that structure. The electrodes are strained onto the film, by amounts and in cells that can differ between members. An alloy is one ordered arrangement. A stack with an electrode of pure Fe, Co or Ni has collinear spin, and any other has no spin, even if it's magnetic. A barrier is the distance from the Fermi level to the film's band edge, extrapolated to its outermost cations along the straight line of the electrostatic potential at its middle's atoms, whose slope is the field. In a polar (001) fluorite that line is fitted with a tail from each face, which falls to 31% a plane, so its field is the one that the middle would have without the faces' distortions. A cubic electrode on a perovskite starts from one registry in both polarities, and otherwise each polarity has its own lowest interfaces. A change in their bonding can outweigh the imperfect screening, and reverse the sign. The barriers' changes on switching also miss our mark. Eight are a mean of 0.7 eV (130%) from measured ones, which is worse than guessing no change. SrRuO₃'s screening length on BaTiO₃ is 2.1 and 3.4 times two measured ones. An electrode twice as thick moved two stacks' changes by 0.05 eV (14 and 10%). Faces of nearly the same energy can have very different barriers, and the search can miss a lower one. Between HfO₂, Hf₀.₅Zr₀.₅O₂ and ZrO₂ on one electrode, beyond the usual shift between those films, 30% of the barriers differed by over 0.25 eV (14% of their mean), and the worst by 2.5 eV, which can reverse the change on switching. So such a difference may come from the face that was found, and not from the film or electrode."], "members": [{"member": "AlN", "note": "Its cell has 25 Å², with an electrode strained by up to 3%. It has doubts on a distorted electrode.", "r²SCAN+rVV10": 0.0, "PBEsol": 0.02, "LDA": 0.05, "RPBE": 0.01, "TASK": -0.01}, {"member": "Al₀.₆₇Sc₀.₃₃N", "note": "Its cell has 28 Å², with an electrode strained by up to 2%.", "r²SCAN+rVV10": -0.33, "PBEsol": -0.31, "LDA": -0.29, "RPBE": -0.31, "TASK": -0.34}], "agreement": {"margin": 0.05, "all methods": {"on_each_member's_sign": {"agree": 1, "disagree": 0, "too_close_to_tell": 1}, "on_each_pair's_order": {"agree": 1, "disagree": 0}}, "PBEsol against r²SCAN+rVV10": {"on_each_member's_sign": {"agree": 1, "disagree": 0, "too_close_to_tell": 1}, "on_each_pair's_order": {"agree": 1, "disagree": 0}, "mean_difference": 0.02, "mean_absolute_difference_as_percent_of_the_mean_size": 12.1, "mean_absolute_difference_in_changes_between_members_as_percent_of_their_mean_size": 0.0}, "LDA against r²SCAN+rVV10": {"on_each_member's_sign": {"agree": 1, "disagree": 0, "too_close_to_tell": 1}, "on_each_pair's_order": {"agree": 1, "disagree": 0}, "mean_difference": 0.045, "mean_absolute_difference_as_percent_of_the_mean_size": 27.3, "mean_absolute_difference_in_changes_between_members_as_percent_of_their_mean_size": 3.0}, "RPBE against r²SCAN+rVV10": {"on_each_member's_sign": {"agree": 1, "disagree": 0, "too_close_to_tell": 1}, "on_each_pair's_order": {"agree": 1, "disagree": 0}, "mean_difference": 0.015, "mean_absolute_difference_as_percent_of_the_mean_size": 9.1, "mean_absolute_difference_in_changes_between_members_as_percent_of_their_mean_size": 3.0}, "TASK against r²SCAN+rVV10": {"on_each_member's_sign": {"agree": 1, "disagree": 0, "too_close_to_tell": 1}, "on_each_pair's_order": {"agree": 1, "disagree": 0}, "mean_difference": -0.01, "mean_absolute_difference_as_percent_of_the_mean_size": 6.1, "mean_absolute_difference_in_changes_between_members_as_percent_of_their_mean_size": 0.0}}}, {"quantity": "the top electrode's effective screening length, in Å", "methods_and_checks": ["Each is a shorted, periodic stack at 0 K, relaxed in r²SCAN+rVV10 in VASP from one domain, with interfaces that the learned potential PET-MAD proposed. The other methods are single points on that structure. The electrodes are strained onto the film, by amounts and in cells that can differ between members. An alloy is one ordered arrangement. A stack with an electrode of pure Fe, Co or Ni has collinear spin, and any other has no spin, even if it's magnetic. A barrier is the distance from the Fermi level to the film's band edge, extrapolated to its outermost cations along the straight line of the electrostatic potential at its middle's atoms, whose slope is the field. In a polar (001) fluorite that line is fitted with a tail from each face, which falls to 31% a plane, so its field is the one that the middle would have without the faces' distortions. The effective screening length is ε₀ times the barrier's change on switching, over the displacement field's. A cubic electrode on a perovskite starts from one registry in both polarities, and otherwise each polarity has its own lowest interfaces. A change in their bonding can outweigh the imperfect screening, and reverse the sign. The barriers' changes on switching also miss our mark. Eight are a mean of 0.7 eV (130%) from measured ones, which is worse than guessing no change. SrRuO₃'s screening length on BaTiO₃ is 2.1 and 3.4 times two measured ones. An electrode twice as thick moved two stacks' changes by 0.05 eV (14 and 10%). Faces of nearly the same energy can have very different barriers, and the search can miss a lower one. Between HfO₂, Hf₀.₅Zr₀.₅O₂ and ZrO₂ on one electrode, beyond the usual shift between those films, 30% of the barriers differed by over 0.25 eV (14% of their mean), and the worst by 2.5 eV, which can reverse the change on switching. So such a difference may come from the face that was found, and not from the film or electrode."], "members": [{"member": "AlN", "note": "Its cell has 25 Å², with an electrode strained by up to 3%. It has doubts on a distorted electrode.", "r²SCAN+rVV10": 0.0}, {"member": "Al₀.₆₇Sc₀.₃₃N", "note": "Its cell has 28 Å², with an electrode strained by up to 2%.", "r²SCAN+rVV10": -0.013}]}, {"quantity": "the field along the polarisation, in MV/cm", "methods_and_checks": ["Each is a shorted, periodic stack at 0 K, relaxed in r²SCAN+rVV10 in VASP from one domain, with interfaces that the learned potential PET-MAD proposed. The other methods are single points on that structure. The electrodes are strained onto the film, by amounts and in cells that can differ between members. An alloy is one ordered arrangement. A stack with an electrode of pure Fe, Co or Ni has collinear spin, and any other has no spin, even if it's magnetic. A barrier is the distance from the Fermi level to the film's band edge, extrapolated to its outermost cations along the straight line of the electrostatic potential at its middle's atoms, whose slope is the field. In a polar (001) fluorite that line is fitted with a tail from each face, which falls to 31% a plane, so its field is the one that the middle would have without the faces' distortions. A cubic electrode on a perovskite starts from one registry in both polarities, and otherwise each polarity has its own lowest interfaces. A change in their bonding can outweigh the imperfect screening, and reverse the sign. The barriers' changes on switching also miss our mark. Eight are a mean of 0.7 eV (130%) from measured ones, which is worse than guessing no change. SrRuO₃'s screening length on BaTiO₃ is 2.1 and 3.4 times two measured ones. An electrode twice as thick moved two stacks' changes by 0.05 eV (14 and 10%). Faces of nearly the same energy can have very different barriers, and the search can miss a lower one. Between HfO₂, Hf₀.₅Zr₀.₅O₂ and ZrO₂ on one electrode, beyond the usual shift between those films, 30% of the barriers differed by over 0.25 eV (14% of their mean), and the worst by 2.5 eV, which can reverse the change on switching. So such a difference may come from the face that was found, and not from the film or electrode."], "members": [{"member": "AlN", "note": "Its cell has 25 Å², with an electrode strained by up to 3%. It has doubts on a distorted electrode.", "r²SCAN+rVV10": -0.01, "PBEsol": -0.05, "LDA": -0.13, "RPBE": -0.03, "TASK": 0.03}, {"member": "Al₀.₆₇Sc₀.₃₃N", "note": "Its cell has 28 Å², with an electrode strained by up to 2%.", "r²SCAN+rVV10": 0.87, "PBEsol": 0.82, "LDA": 0.77, "RPBE": 0.82, "TASK": 0.92}], "agreement": {"margin": 0.3, "all methods": {"on_each_member's_sign": {"agree": 1, "disagree": 0, "too_close_to_tell": 1}, "on_each_pair's_order": {"agree": 1, "disagree": 0}}, "PBEsol against r²SCAN+rVV10": {"on_each_member's_sign": {"agree": 1, "disagree": 0, "too_close_to_tell": 1}, "on_each_pair's_order": {"agree": 1, "disagree": 0}, "mean_difference": -0.045, "mean_absolute_difference_as_percent_of_the_mean_size": 10.2, "mean_absolute_difference_in_changes_between_members_as_percent_of_their_mean_size": 1.1}, "LDA against r²SCAN+rVV10": {"on_each_member's_sign": {"agree": 1, "disagree": 0, "too_close_to_tell": 1}, "on_each_pair's_order": {"agree": 1, "disagree": 0}, "mean_difference": -0.11, "mean_absolute_difference_as_percent_of_the_mean_size": 25.0, "mean_absolute_difference_in_changes_between_members_as_percent_of_their_mean_size": 2.3}, "RPBE against r²SCAN+rVV10": {"on_each_member's_sign": {"agree": 1, "disagree": 0, "too_close_to_tell": 1}, "on_each_pair's_order": {"agree": 1, "disagree": 0}, "mean_difference": -0.035, "mean_absolute_difference_as_percent_of_the_mean_size": 8.0, "mean_absolute_difference_in_changes_between_members_as_percent_of_their_mean_size": 3.4}, "TASK against r²SCAN+rVV10": {"on_each_member's_sign": {"agree": 1, "disagree": 0, "too_close_to_tell": 1}, "on_each_pair's_order": {"agree": 1, "disagree": 0}, "mean_difference": 0.045, "mean_absolute_difference_as_percent_of_the_mean_size": 10.2, "mean_absolute_difference_in_changes_between_members_as_percent_of_their_mean_size": 1.1}}}]}